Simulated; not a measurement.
{"property": "core-level binding energies and their shifts (XPS)", "surface": "bare β-Ga₂O₃(010)", "species": "EtOH (ethanol), adsorbed whole. Its O is bonded to 1 Ga of the surface. It donates 1 hydrogen bond.", "structure_from": "r²SCAN+rVV10 in our DFT code relaxed it, after a search with a learned potential. It's the lowest structure found in which the adsorbate stays whole, and its reactions, which may lead lower, weren't searched for. In that functional it lies at -2.02 eV from the clean slab and the free adsorbate.", "series": ["Core levels after adsorption of water and the alcohols, ROH, on bare β-Ga₂O₃(010), changing the group R", "Core levels after adsorption of ethyl compounds, EtX, on bare β-Ga₂O₃(010), changing the head group X", "Core levels after adsorption of EtOH on bare oxides, changing the oxide", "Core levels after adsorption of EtOH on β-Ga₂O₃(010), changing how the surface is ended"], "slab": "The slab was cut from the bulk crystal, with 6 planes, of which the lowest 2 are held. Its back is bare and relaxed. Here its cell has 48 Ga, 73 O, 2 C and 6 H in all, on 1.37 nm², which makes 0.73 of the added species per nm². The clean face is metastable, as a rearranged form of a slab of 120 atoms lies about 1.2 eV lower in r²SCAN+rVV10.", "definition": "A binding energy is the energy that takes one electron out of that atom's core shell, with the other electrons relaxed and the nuclei held, as in the main line of an X-ray photoelectron spectrum (XPS). It counts from the clean face's vacuum level, with the substrate's own lines held where they are on the clean face, as spectra are aligned in practice. A measured spectrum counts from the sample's Fermi level, and so lies several eV lower, so it's the distances between the lines here, the substrate's included, that compare with one. A shift is this line less the other, so that a positive one is a higher binding energy. Its initial-state part is the change in the depth of the shell's Kohn–Sham level without a hole, and its final-state part is the rest, which is negative where the hole is better screened. Satellites, multiplets and vibrations are left out.", "method": "Plane-wave PAW DFT in VASP 6.6.1, in r²SCAN, HSE06 and PBEsol, all on that one structure, with a cutoff of 450 eV, real-space projectors, Gaussian smearing of 0.05 eV, the Γ point, and the Coulomb kernel cut off across the vacuum. The PAW files are Ga_d, O, C and H. Each energy is the difference of two self-consistent total energies, with and without the hole (ΔSCF). The hole is spherical and has no spin, and the rest of the core is frozen. The runs have no spin. The electron leaves the slab. Our own classical correction turns the thin slab, with a hole in every cell, into a thick solid with one hole. It treats the hole as a charge in a layered dielectric (after Komsa and Pasquarello, Phys. Rev. Lett. 110, 095505, 2013), whose permittivity is the slab's own answer to a field in r²SCAN. With a hole the bands' fillings are held, with few or no empty bands, so VASP's warnings of too few bands and of their order are expected. The energy is minimised until a step gains under 3 meV, or for at most 16 steps (twice, if those still gain over 30), in PBEsol from the ground state's orbitals, and then in each other functional from the last one's. That aims at the state which grows out of the ground state, though where the hole pulls an empty level down, electrons can drift into it. Charges are Bader's, from critic2, and count the hole's own. They're only a rough guide to a shift, since a hole makes its atom's basin swell, and the border between two atoms of one element moves easily. So a species' gain of Bader electrons overstates what the hole draws from the slab, most of all where its atom is bonded to the surface. A bond here is a distance within about 0.4 Å of the sum of two covalent radii.", "scale": "The calculation gives only differences, so each functional is made to match one measured line of each element, which no shift depends on: O 1s at 539.9 eV in H2O gas (as given by Ozaki et al., 2016); C 1s at 290.84 eV in CH4 gas (as given by Wang and Chong, 2025); Ga 2p3/2 at 1116.4 eV from the Fermi level in gallium (as given by the X-Ray Data Booklet), with HSE06 made to match r²SCAN on GaMe3 gas instead. ", "known_errors": "Our lab check was on OH, water and small molecules on oxides, half of them on TiO₂. r²SCAN missed 14 measured shifts between two lines of one element in one sample by 0.30 eV on average, or 11% of their mean size (HSE06 by 0.31 eV and PBEsol by 0.29 eV), and by 1.1 at most, and had the right sign in 14 of the 14 of 0.2 eV or more. It missed 4 distances between lines of unlike elements by 0.34 eV on average, or 0.16% (HSE06 by 0.26 eV and PBEsol by 0.53 eV), and by 0.5 at most. That met our own marks. It had no case like this one, with such a species on this sort of substrate, so these values' errors may be larger. The scale of Ga is set in a metallic crystal, and carries over to other materials less well. On such scales r²SCAN's binding energies of gases were off from measurements by -0.1 to +0.1 eV for Sn, -1.2 to -0.3 eV for Ti, -1.1 to -0.3 eV for Cr, +0.3 to +0.4 eV for Fe and +0.2 to +0.9 eV for Co (at most 0.3%), and no other element was tested. A distance between such a line and another element's has that error too, and shifts between like compounds should be surer. On the molecules by which we chose the PAW files, r²SCAN's shifts differed on average from those of all-electron PySCF, whose whole core relaxes, by 0.03 eV for O (2%; 8 molecules; 0.05 eV in the final-state part alone), 0.05 eV for C (1%; 10 molecules; 0.03 eV in the final-state part alone) and 0.04 eV for Ga (2%; 4 molecules; 0.29 eV in the final-state part alone). In tests on a few insulators and semiconductors, a line moved by 0.03 eV on average and 0.16 at most with the holes twice as far apart, at the same coverage (21 holes, in PBEsol); by 0.03 eV on average and 0.10 at most with a thicker slab (9 holes, in PBEsol); by 0.01 eV on average and 0.08 at most with a finer k-mesh (15 holes, in PBEsol); by 0.03 eV on average and 0.13 at most with a cutoff of 600 eV and exact projectors (9 holes, in r²SCAN). Between our thin slabs of one compound, the distance of the substrate's own lines from each other varies by up to about 0.4 eV (0.7 in SrTiO₃). No shift of a surface species from a free molecule was checked against measurements, and such a one also has the error of the face's vacuum level. The lines are for this coverage, and include the field of the species in the other cells. In three PBEsol tests outside metals, a quarter of the coverage moved a line by 0.14 to 0.37 eV, or 14 to 27% of the species' change to the vacuum level. A line also depends on its structure: bonds 0.02 Å shorter moved one molecule's Hf 4f by 0.22 eV.", "substrate": {"about": "Its own lines are of a hole on one atom near the clean slab's middle, which is only 4 Å under its outermost atoms, moved by their initial-state shifts to the mean of that element's atoms there.", "binding_energy_eV": {"Ga 2p3/2": {"r²SCAN": 1123.11, "HSE06": 1123.21, "PBEsol": 1122.89}, "O 1s": {"r²SCAN": 536.34, "HSE06": 536.29, "PBEsol": 536.42}}, "standard_deviation_of_those_atoms'_levels_in_r²SCAN_eV": {"Ga": 0.11, "O": 0.21}, "electronic_permittivity_in_the_slab's_middle_in_r²SCAN": 3.9, "change_of_the_vacuum_level_from_the_clean_face's_in_r²SCAN_eV": -0.63}, "lines": [{"line": "O 1s", "atom": "O1", "which_is": "O in EtOH, bonded to H and C, and to Ga of the surface", "atoms_like_it_with_itself": 1, "bond_lengths_ang": {"H": [1.05], "C": [1.45], "surface Ga": [1.94]}, "hydrogen_bonds": ["donated to O, 1.47 Å from the H"], "height_over_the_clean_face's_outermost_heavy_atom_ang": 1.3, "binding_energy_eV": {"r²SCAN": 538.75, "HSE06": 538.76, "PBEsol": 538.78}, "shifts": [{"from": "the substrate's own line", "eV": {"r²SCAN": 2.41, "HSE06": 2.47, "PBEsol": 2.35}, "initial-state_part_in_r²SCAN_eV": 1.5, "final-state_part_in_r²SCAN_eV": 0.91}, {"from": "free EtOH's O bonded to H and C", "eV": {"r²SCAN": -0.01, "HSE06": 0.0, "PBEsol": -0.05}, "initial-state_part_in_r²SCAN_eV": 2.14, "final-state_part_in_r²SCAN_eV": -2.15}], "in_r²SCAN": {"bader_charge_without_and_with_the_hole_e": [-1.23, -0.74], "species'_gain_of_bader_electrons_with_the_hole": 0.25, "correction_for_the_hole's_images_already_included_eV": 2.41}}, {"line": "C 1s", "atom": "C2", "which_is": "C in EtOH, bonded to 2 H, O and C", "atoms_like_it_with_itself": 1, "bond_lengths_ang": {"H": [1.09, 1.09], "O": [1.45], "C": [1.51]}, "height_over_the_clean_face's_outermost_heavy_atom_ang": 2.5, "binding_energy_eV": {"r²SCAN": 292.63, "HSE06": 292.7, "PBEsol": 292.57}, "shifts": [{"from": "free EtOH's C bonded to 2 H, O and C", "eV": {"r²SCAN": 0.29, "HSE06": 0.32, "PBEsol": 0.21}, "initial-state_part_in_r²SCAN_eV": 1.55, "final-state_part_in_r²SCAN_eV": -1.26}], "in_r²SCAN": {"bader_charge_without_and_with_the_hole_e": [0.52, -0.58], "species'_gain_of_bader_electrons_with_the_hole": 0.15, "correction_for_the_hole's_images_already_included_eV": 2.57}}, {"line": "C 1s", "atom": "C3", "which_is": "C in EtOH, bonded to 3 H and C", "atoms_like_it_with_itself": 1, "bond_lengths_ang": {"H": [1.09, 1.09, 1.09], "C": [1.51]}, "height_over_the_clean_face's_outermost_heavy_atom_ang": 2.4, "binding_energy_eV": {"r²SCAN": 290.86, "HSE06": 290.9, "PBEsol": 290.8}, "shifts": [{"from": "free EtOH's C bonded to 3 H and C", "eV": {"r²SCAN": 0.12, "HSE06": 0.15, "PBEsol": 0.03}, "initial-state_part_in_r²SCAN_eV": 1.41, "final-state_part_in_r²SCAN_eV": -1.29}], "in_r²SCAN": {"bader_charge_without_and_with_the_hole_e": [-0.06, -1.14], "species'_gain_of_bader_electrons_with_the_hole": 0.12, "correction_for_the_hole's_images_already_included_eV": 2.57}}, {"line": "Ga 2p3/2", "atom": "Ga4", "which_is": "surface Ga bonded to 3 O, and to O of the species", "atoms_like_it_with_itself": 1, "bond_lengths_ang": {"O": [1.77, 1.83, 1.86], "species O": [1.94]}, "height_over_the_clean_face's_outermost_heavy_atom_ang": -0.1, "binding_energy_eV": {"r²SCAN": 1122.95, "HSE06": 1123.04, "PBEsol": 1122.79}, "shifts": [{"from": "the substrate's own line", "eV": {"r²SCAN": -0.16, "HSE06": -0.18, "PBEsol": -0.1}, "initial-state_part_in_r²SCAN_eV": -0.23, "final-state_part_in_r²SCAN_eV": 0.07}], "in_r²SCAN": {"bader_charge_without_and_with_the_hole_e": [1.88, 2.28], "correction_for_the_hole's_images_already_included_eV": 2.19}}], "agreement_of_the_functionals": {"shifts_whose_sign_they_agree_on": 3, "shifts_whose_sign_they_disagree_on": 0, "other_shifts_within_0.1_eV_of_zero_in_one_or_more": 2, "their_mean_span": "0.10 eV, or 16% of the shifts' mean size"}, "clean_face's_top_atoms'_binding_energies_in_r²SCAN_eV": ["O bonded to 2 Ga, 0.0 Å deep: 535.48", "Ga bonded to 3 O, 0.4 Å deep: 1123.61", "O bonded to 3 Ga, 0.0 Å deep: 536.66", "Ga bonded to 4 O, 0.4 Å deep: 1123.31", "Ga bonded to 6 O, 1.5 Å deep: 1123.10", "O bonded to 4 Ga, 1.7 Å deep: 536.50", "Ga bonded to 4 O, 1.5 Å deep: 1122.93", "O bonded to 3 Ga, 1.7 Å deep: 536.18"], "structure": {"about": "In Å, with z along the outward normal. The atoms with lines are numbered, and the rest of the species and the slab's nearest atoms follow.", "cell_ang": [[11.595, 0.0, 0.0], [-2.913, 11.854, 0.0], [0.0, 0.0, 22.0]], "atoms": ["O1 0.00 0.00 0.00", "C2 -0.70 -0.38 1.21", "C3 -2.19 -0.15 1.11", "Ga4 0.04 -1.31 -1.44", "H -2.61 -0.73 0.28", "H -2.42 0.92 1.01", "H -2.68 -0.49 2.03", "H -0.26 0.20 2.03", "H -0.49 -1.44 1.38", "H -0.46 0.85 -0.43", "O -1.16 1.82 -1.28", "O -1.50 -2.18 -1.37", "O 1.55 -2.35 -1.37", "O 0.15 -0.12 -2.87", "O 1.44 2.23 -1.32", "Ga -0.04 1.80 -2.83", "Ga -2.82 1.41 -1.69", "O -4.21 -2.38 -1.31", "Ga 0.07 -1.11 -4.45", "Ga -2.66 -1.98 -2.77", "Ga 1.43 -4.17 -1.72", "O 0.13 -4.06 -3.08", "O -2.92 -0.01 -2.85", "O -4.35 2.23 -1.28", "Ga 3.04 -1.95 -2.74", "O 2.83 0.00 -2.85", "O -1.55 -1.95 -4.37", "O 1.63 -2.14 -4.43"]}, "run_times": ["the ground state of a slab in VASP, in PBEsol and then r²SCAN and then HSE06, with its answer to a field (129 atoms): 2,843 s on 16 vCPUs (AMD EPYC).", "a core hole of a slab in VASP, in PBEsol and then r²SCAN and then HSE06, 4 runs (129 atoms): 1,638 to 2,225 s each on 16 vCPUs (AMD EPYC, Intel Xeon)."]}